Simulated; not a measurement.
{"formula": "CePt2", "space_group": "Fd-3m", "property": "a calculation that gave no result", "of": "relaxed structure and ground state", "method": {"name": "PBEsol", "program": "VASP 6.6.1", "in_general": "The crystal is relaxed with density functional theory in VASP, a plane-wave PAW code, using PBEsol, a GGA functional, with spin. DFT starts from a learned potential's guess (PET-MAD or PET-OMat) where that lies near the starting structure, and from the starting structure too where the guess goes far. A few collinear magnetic orders are tried wherever a moment survives, and the relaxation keeps the starting symmetry unless such an order lowers it. All this is at 0 K, for perfectly ordered crystals, without zero-point energy, spin–orbit coupling, a Hubbard U or long-range dispersion forces. VASP gives the energies, forces and stresses, and our own optimiser moves the atoms and the cell, with the stress corrected for the finite cutoff."}, "notes": ["Its times may leave out other runs that it had begun."], "structure": {"relaxed_in": null, "starting_structure": "a calculated one from the Materials Project", "before_relaxation": {"space_group": "Fd-3m", "origin_choice": 2, "cell": {"a": 7.762}, "sites": [["Ce", "8a", 0.125, 0.125, 0.125], ["Pt", "16d", 0.5, 0.5, 0.5]]}}, "notes_on_the_results": {"notes": ["The electrons settled in another state when the bands were calculated."]}, "run_times": {"this_calculation": ["VASP, PBEsol single point, 12 runs: from 66 s (6 atoms, 6×6×6 k-mesh, spin-polarised, light settings) to 31 min (12 atoms, 108 k-points, spin-polarised, light settings) on 16 vCPUs, summing to 1.7 h.", "The learned potential PET-OMat, finite-difference Hessian to precondition DFT's relaxation, 4 runs: from 7 s to 10 s (both of those: 6 atoms) on 4 vCPUs, summing to 35 s.", "VASP, PBEsol relaxation, 4 runs: from 2.0 min (6 atoms, 6×6×6 k-mesh, 2 steps) to 34 min (12 atoms, 256 k-points, spin-polarised, 3 steps) on 16 vCPUs, summing to 43 min.", "VASP, PBEsol single point with band energies, 2 runs (12 atoms, 256 k-points, bands at 68 k-points, spin-polarised): 18 to 19 min each on 16 vCPUs (AMD EPYC).", "Together these used 49 vCPU-hours."]}}